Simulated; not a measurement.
{"formula": "C14H16F2O2", "space_group": "P-1", "property": "band gap", "method": {"name": "HSE06, without phonons or spin–orbit coupling, but for the values that name the coupling", "program": "dft", "known_error": "In our tests on crystals of molecules or rare-gas atoms, HSE06's gap was 2 to 4.6 eV narrower than our G₀W₀'s and 3.8 narrower than one measured band gap, though 0.3 above one edge of absorption."}, "notes": ["HSE06's band edges were sought on its k-mesh, at points where the ground state's bands lie at or near their edges, and where its own levels pointed to a narrower gap. So a place that symmetry doesn't fix is usually taken from those bands, and is only rough.", "Coordinates of k are in the reciprocal axes of the conventional cell."], "values": {"band_gap_eV": 5.29, "gap_type": "indirect", "valence_top_at": "zone-boundary point k = (0, 0.5, 0)", "conduction_bottom_at": "zone-boundary point k = (0.5, 0, 0)", "least_direct_gap_eV": 5.37, "least_direct_gap_at": "near k = (−0.36, 0.25, 0.37)", "band_gap_with_spin_orbit_eV": 5.29}, "structure": {"cell": {"a": 6.243, "b": 8.544, "c": 12.369, "alpha": 67.03, "beta": 79.58, "gamma": 76.34}, "sites": [["C", "2i", 0.012, 0.0356, 0.1887], ["C", "2i", 0.0262, 0.891, 0.2924], ["C", "2i", 0.1343, 0.2127, 0.6711], ["C", "2i", 0.1619, 0.9226, 0.8803], ["C", "2i", 0.1656, 0.7706, -0.0057], ["C", "2i", 0.2634, 0.4738, 0.2058], ["C", "2i", 0.2795, 0.623, 0.761], ["C", "2i", 0.3092, 0.1703, 0.7389], ["C", "2i", 0.3229, 1.0265, 0.8435], ["C", "2i", 0.3357, 0.3686, 0.3292], ["C", "2i", 0.3475, 0.8023, 0.5468], ["C", "2i", 0.3477, 0.4728, 0.8451], ["C", "2i", 0.4138, 0.6079, 0.1423], ["C", "2i", 0.43, 0.7326, 0.6689], ["H", "2i", 0.0769, 0.6771, 0.9899], ["H", "2i", 0.0822, 0.8138, 0.0666], ["H", "2i", 0.0918, 0.5385, 0.2175], ["H", "2i", 0.1337, 0.1191, 0.1624], ["H", "2i", 0.1245, 0.3246, 0.5899], ["H", "2i", 0.1611, 0.8607, 0.3456], ["H", "2i", 0.1037, 0.6734, 0.756], ["H", "2i", 0.1856, 0.8854, 0.5477], ["H", "2i", 0.2289, 0.4001, 0.9085], ["H", "2i", 0.331, 0.6962, 0.5223], ["H", "2i", 0.3642, 0.7092, 0.1807], ["H", "2i", 0.4039, 0.3584, 0.0929], ["H", "2i", 0.435, 0.2505, 0.7096], ["H", "2i", 0.435, 0.8425, 0.6929], ["H", "2i", 0.4598, 0.9933, 0.8961], ["H", "2i", 0.4611, 0.8777, 0.4799], ["O", "2i", 0.2669, 0.364, 0.1452], ["O", "2i", 0.388, 0.6889, 0.019], ["F", "2i", 0.1893, 0.2596, 0.3918], ["F", "2i", 0.3119, 0.4833, 0.3866]], "relaxed_in": "r²SCAN+rVV10", "starting_structure": "a measured one from the Crystallography Open Database"}, "ground_state": {"method": "r²SCAN+rVV10", "program": "dft", "energy_above_hull_meV_per_atom": 203, "band_gap_eV": 4.38, "magnetic_order": "none"}, "notes_on_the_results": {"notes": ["Spin–orbit coupling doesn't change the gap in r²SCAN on this structure, and so is taken not to change HSE06's.", "The remaining notes are on the crystal's structure and ground state.", "Its volume ends 6% smaller than in the measured structure from which it began. The calculation leaves out thermal and zero-point expansion."]}, "run_times": {"this_property": ["HSE06 single point with band energies (68 atoms, 12 k-points, bands at 7 k-points): 47 s on 16 vCPUs (Intel Xeon).", "r²SCAN single point, 2 runs (68 atoms): 13 s (18 k-points) and 25 s (72 k-points) on 16 vCPUs (Intel Xeon).", "r²SCAN single point with band energies, 3 runs (68 atoms, 18 k-points): from 31 s (bands at 30 k-points) to 48 s (bands at 111 k-points) on 16 vCPUs (Intel Xeon), summing to 2.1 min.", "r²SCAN+SOC single point with band energies (68 atoms, 18 k-points, with a search for the band edges over many further k-points): 45 s on 16 vCPUs (Intel Xeon).", "Together these used 68 vCPU-minutes.", "Of these, the runs added for a study of the band edges with spin–orbit coupling (methods run: r²SCAN, r²SCAN+SOC) used 55 vCPU-minutes.", "A calculation may also rest on runs that weren't added for it."]}}